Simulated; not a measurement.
{"formula": "La2RuIn", "space_group": "Cmcm", "property": "plasma frequency and Fermi velocity", "method": {"name": "r²SCAN", "program": "The DFT code and BoltzTraP2 26.3.1", "known_error": "In our tests on 28 metals, its plasma frequencies missed the measured ones by 13% in the median and were mostly too high, most of all in the magnets Fe and FeSn, at 1.7 and 2.6 times the measured."}, "notes": ["BoltzTraP2 interpolated the bands from 2760 irreducible k-points. The sums over the Fermi surface are at 300 K, without spin–orbit coupling. The plasma frequency is Drude's, unscreened. All electrons are taken to have one mean free path λ, which isn't calculated. Correlations that make electrons heavier are left out."], "structure": {"cell": {"a": 4.023, "b": 15.544, "c": 7.384}, "sites": [["La", "8f", 0, 0.1445, 0.0038], ["Ru", "4c", 0, 0.6841, 0.25], ["In", "4c", 0, 0.506, 0.25]], "relaxed_in": "r²SCAN", "starting_structure": "a calculated one from the Alexandria database"}, "values": {"plasma_frequency_eV": 3.14, "rms_fermi_velocity_1e5_m_per_s": 3.35, "resistivity_times_mean_free_path_1e-16_ohm_m2": 19.1, "lowest_plasma_frequency_eV": 1.8, "highest_plasma_frequency_eV": 3.97, "resistivity_times_mean_free_path_along_best_axis_1e-16_ohm_m2": 13.5, "resistivity_times_mean_free_path_along_worst_axis_1e-16_ohm_m2": 40.0}, "ground_state": {"method": "r²SCAN", "program": "dft", "energy_above_hull_meV_per_atom": 74, "magnetic_order": "none"}, "notes_on_the_results": {"notes": ["The plasma frequency is 3.97 eV along c, 3.26 along a and 1.80 along b, with a root mean square of 3.14. On their own k-mesh, these sums have 0.97 states per eV and atom at the Fermi level.", "The resistivity times λ is 13.5 × 10⁻¹⁶ Ω m² along c, 17.1 along a and 40.0 along b, with a harmonic mean of 19.1.", "The remaining notes are on the crystal's structure and ground state.", "Another structure of this formula, one built by analogy with a form of Ce₂RuAl, in space group P6_3cm, lies 49 meV per atom below the crystal."]}, "run_times": {"this_property": ["r²SCAN single point with band energies (8 atoms, 192 k-points, bands at 80 k-points): 40 s on 4 vCPUs (Intel Xeon).", "r²SCAN single point with band energies, 9 runs (8 atoms, 192 k-points): from 16 s (bands at 320 k-points) to 40 s (bands at 1,380 k-points) on 16 vCPUs (Intel Xeon), summing to 3.6 min.", "BoltzTraP2, band interpolation and Boltzmann transport, 5 runs (8 atoms, 6 bands): from 3 s (80 irreducible k-points) to 59 s (2,760 irreducible k-points) on 4 vCPUs, summing to 78 s.", "Together these used 65 vCPU-minutes."]}}